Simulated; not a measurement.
{"step": "SiF3CH3* → CH3* + SiF3*", "face": "Mo(110)", "about": "Part of a network of reactions for the thermal atomic layer deposition of Mo on itself. The slab was cut from the crystal at rev-vdW-DF2's lattice (a = 3.149 Å), and is 6.7 Å thick, with its lowest 50% of atoms held. In rev-vdW-DF2's tests of this slab with Cl, CO and an adatom, a finer k-mesh than the energies' moved an energy of adsorption by up to 0.03 eV (1.5%), a wider cell (where the site was the same) by 0.02 eV (0.8%), and more held layers by 0.02 eV (0.9%), where the percentages are of those energies' mean size. ", "method": "Plane-wave PAW DFT in our DFT code. rev-vdW-DF2 made the structures and vibrations, from starts that learned potentials proposed, and r²SCAN+rVV10, optB88-vdW and RPBE are single points on those structures. optB88-vdW is close kin to rev-vdW-DF2, so their agreement shows little, and RPBE has no dispersion, so it binds large fragments too weakly. A star marks what is adsorbed. Each fragment is alone in its cell on a clean face, where a film that grows is crowded and rough. Energies are electronic, with no zero-point energy unless they say so. The slab is Mo64, with its lowest 32 atoms held, in a cell of 1.12 nm² by 25 Å, with a dipole correction. Its k-mesh is 2×2 shifted for structures and 3×3 for energies, which are extrapolated from a Gaussian smearing of 0.2 eV. Each energy had a search for lower electronic states. rev-vdW-DF2's also tested for a magnet, and the other methods have spin only where it found one. Wavenumbers are with the slab held still, so by the reduced mass the stretch of a bond to one of its atoms is too low, by up to about half where that atom is much the lighter. Reactants and products are each at their lowest found, and apart, from runs that aren't among those timed here. For a metal complex that any cycle doses, a whole silane, H2, O2, O3 and N2O, that is only among the forms in which it lands from the gas. Free molecules and solids were relaxed in rev-vdW-DF2 too, in cells and meshes of their own, and each method has one cutoff for them and the slab. Atoms count as bonded within 1.22 times the sum of their covalent radii plus 0.1 Å, and hollows of different stacking aren't told apart.", "search": "The learned potential PET-MAD began 18 scans and 40 guesses with the bonds half made, and refined the lowest, which it also tried at 24 other places. Another learned potential climbed from 32 copies of the lowest tops. DFT tried 2 of the lowest paths, and a lower one may exist. Moves between sites and conformers are taken to be faster than the step. One calculator jumped between all these structures, which is the likely cause of any warning on its trajectory's energy.", "known_errors": ["Against 15 barriers of small molecules on Ru, Rh, Ir and NiAl, derived from measurements (three are those of functionals that match molecular beams, one of them RPBE), the mean absolute error was 0.41 eV (46% of the mean size) in rev-vdW-DF2, 0.50 (55%) in r²SCAN+rVV10, 0.35 (39%) in optB88-vdW and 0.16 (18%) in RPBE. On average rev-vdW-DF2 put the 7 from the gas 0.56 eV (77%) too low, the 5 splittings on the surface 0.29 eV (31%) too low and the 3 recombinations 0.28 eV (22%) too high. In rev-vdW-DF2, 29 differences between them of over 0.2 eV (0.87 on average) were 58% off, and 86% had the right sign. So rev-vdW-DF2 missed our pass mark (0.2 eV and 25%, with differences under 50% off and 85% right in sign). RPBE met it. Trends between faces are barely tested. No measured case had a halogen, a precursor or a large ligand, or was on Mo or a silicide.", "A random 162 steps were searched again on PET-MAD alone, about three times as hard and from another seed. In rev-vdW-DF2 its top was over 0.1 eV lower (about 14% of a typical barrier) in 24, and that much higher in 11. Only 10 of the lower ones were converged saddles that lead to the products, and those were at most 0.5 eV lower.", "As a test of the program alone, VASP made r²SCAN+rVV10 single points on the same structures for 1099 steps of smaller fragments without spin. Its barriers differed from our DFT code's by a mean 0.004 eV (0.6% of their mean size), and by at most 0.03."], "outcome": "The top is a saddle that was converged on DFT's forces, with a negative curvature along its mode. DFT relaxations from its two sides gave the structures before and after it. Those could stop at 0.05 eV/Å, so either may be a shelf and no true minimum. The saddle's mode hardly changes the reacting C–Si distance, so it's mainly another motion, such as a turn, a slide or an approach to the slab.", "top_above_the_reactants_eV": {"rev-vdW-DF2": 0.43, "r²SCAN+rVV10": 0.33, "optB88-vdW": 0.52, "RPBE": 0.87, "range": "0.54 eV, 100% of their mean size (0.19 eV without RPBE)"}, "top_above_the_free_molecule_eV": {"rev-vdW-DF2": 0.11, "r²SCAN+rVV10": -0.12, "optB88-vdW": 0.11, "RPBE": 1.09, "range": "1.21 eV, 338% of their mean size (0.23 eV without RPBE)", "signs": "differ"}, "reaction_energy_eV": {"rev-vdW-DF2": -1.09, "r²SCAN+rVV10": -1.2, "optB88-vdW": -0.95, "RPBE": -0.59, "range": "0.61 eV, 64% of their mean size (0.25 eV without RPBE)", "signs": "agree"}, "rates": {"about": "By transition-state theory, at kT/h over the highest in free energy of the top and the two sides, with no tunnelling, diffusion or count of equivalent paths. Where two fragments meet, a constant is per site, and is to be multiplied by both coverages. The adsorbate's atoms vibrate harmonically on a rigid slab, with imaginary modes and those under 50 cm⁻¹ raised to that, which understates the entropy of what is loosely bound.", "°C": [200, 300, 400], "forward": {"rev-vdW-DF2_zero_point_change_to_the_top_eV": -0.06, "rev-vdW-DF2_prefactor_over_the_top_at_300_°C_per_s": "4.7e+10", "log10_rate_constant_per_s": {"rev-vdW-DF2": [6.7, 7.4, 7.9], "r²SCAN+rVV10": [7.7, 8.2, 8.6], "optB88-vdW": [5.7, 6.6, 7.2], "RPBE": [2.0, 3.5, 4.6], "range": [5.7, 4.7, 4.0], "range_without_RPBE": [2.0, 1.6, 1.4]}}, "backward": {"rev-vdW-DF2_zero_point_change_to_the_top_eV": 0.04, "rev-vdW-DF2_prefactor_over_the_top_at_300_°C_per_s": "3.3e+12", "log10_rate_constant_per_s": {"rev-vdW-DF2": [-4.0, -1.2, 0.9], "r²SCAN+rVV10": [-4.3, -1.3, 0.7], "optB88-vdW": [-3.5, -0.7, 1.2], "RPBE": [-3.4, -0.7, 1.3], "range": [0.9, 0.6, 0.6], "range_without_RPBE": [0.8, 0.6, 0.5]}}, "from_the_gas": {"about": "Of an ideal gas that is trapped at every collision, and then either leaves or takes this step, on 15 sites a nm².", "collisions_per_site_and_s_at_10_Pa": [8100.0, 7300.0, 6800.0], "log10_chance_per_collision": {"rev-vdW-DF2": [-5.8, -5.5, -5.3], "r²SCAN+rVV10": [-3.3, -3.5, -3.6], "optB88-vdW": [-5.8, -5.5, -5.3], "RPBE": [-16.3, -14.2, -12.7], "range": [13.0, 10.7, 9.1], "range_without_RPBE": [2.5, 2.0, 1.7]}}}, "in_rev-vdW-DF2": {"apart": {"SiF3CH3*": "no bond to the slab", "CH3*": "C to 3 Mo", "SiF3*": "F to 1 Mo (×2); Si to 3 Mo"}, "along_the_path": {"before": {"eV_against_the_top_on_the_structures_mesh": -0.4, "parting_C1–Si5_Å": 1.83, "bonded": "no bond to the slab"}, "top": {"eV_against_the_top_on_the_structures_mesh": 0.0, "parting_C1–Si5_Å": 1.93, "bonded": "C to 1 Mo; H to 1 Mo; Si to 3 Mo; F to 1 Mo (×2)"}, "after": {"eV_against_the_top_on_the_structures_mesh": -1.0, "parting_C1–Si5_Å": 2.94, "bonded": "C to 3 Mo; H to 1 Mo (×2); Si to 3 Mo; F to 1 Mo"}}, "at_the_top": {"bonds_to_the_slab_Å": {"C1–Mo(s)": [2.6], "H3–Mo(s)": [2.11], "Si5–Mo(s)": [2.78, 2.83, 3.16], "F6–Mo(s)": [2.25], "F8–Mo(s)": [2.37]}, "own_bonds_Å": {"C1–H2": 1.1, "C1–H3": 1.13, "C1–H4": 1.1, "C1–Si5": 1.93, "Si5–F6": 1.73, "Si5–F7": 1.62, "Si5–F8": 1.68}, "bader_charge_e": -0.66, "bader_charges_e": {"C1": -0.72, "H2": 0.06, "H3": -0.06, "H4": 0.07, "Si5": 2.54, "F6": -0.85, "F7": -0.84, "F8": -0.86}, "work_function_eV": {"clean": 4.84, "with_it": 5.01}, "d_band_centre_of_the_bonded_atoms_when_clean_eV": -0.21, "largest_move_of_a_slab_atom_Å": 0.16, "wavenumbers_cm-1": "62i 71 77 94 130 184 206 215 231 342 349 437 475 624 658 693 768 806 1243 1260 1398 2550 2952 3034", "structure_Å": "C1 0.00 0.00 2.67; H2 0.39 -0.93 3.11; H3 0.72 0.25 1.83; H4 0.11 0.83 3.37; Si5 -1.90 -0.26 2.49; F6 -3.49 0.37 2.27; F7 -2.09 -0.06 4.09; F8 -2.20 -1.91 2.41; Mo(s) -0.55 0.37 0.15; Mo(s) -3.19 0.35 0.05; Mo(s) -2.30 -2.26 0.07"}}, "notes": ["SiF3CH3* is taken as it lands from the gas, with no full bond from its Si to the slab. A form with one may be much lower, and may be the one in which it lands on another face.", "In RPBE the reactant lies above the free molecule at this structure, so that method's rates here mean little."], "run_times": ["a search for a fragment's poses with the learned potential PET-MAD (72 atoms): 407 s on 16 vCPUs (AMD EPYC).", "a search for a step's saddles with the learned potential PET-MAD (72 atoms): 1,662 s on 16 vCPUs (AMD EPYC).", "rev-vdW-DF2 search for a saddle and its ends in our DFT code, with the learned potential PET-MAD choosing the steps, 2 runs (72 atoms): 797 to 2,042 s each on 16 vCPUs (Intel Xeon).", "rev-vdW-DF2 relaxation of a slab in our DFT code (64 atoms): 29 s on 16 vCPUs (AMD EPYC).", "rev-vdW-DF2 single point on a slab in our DFT code, with a search for lower electronic states, 3 runs (64 to 72 atoms): 20 to 384 s each on 16 vCPUs (AMD EPYC, Intel Xeon).", "r²SCAN+rVV10 single point on a slab in our DFT code, with a search for lower electronic states, 2 runs (64 to 72 atoms): 166 to 179 s each on 16 vCPUs (AMD EPYC).", "optB88-vdW single point on a slab in our DFT code, with a search for lower electronic states, 2 runs (64 to 72 atoms): 41 to 149 s each on 16 vCPUs (AMD EPYC, Intel Xeon).", "RPBE single point on a slab in our DFT code, with a search for lower electronic states, 2 runs (64 to 72 atoms): 45 to 273 s each on 16 vCPUs (AMD EPYC, Intel Xeon).", "searches for saddles and their ends with a learned potential, and not DFT (72 atoms): 14 s on one shared H100.", "rev-vdW-DF2 force constants of an adsorbate by finite differences in our DFT code, 2 runs (72 atoms): 391 to 458 s each on 16 vCPUs (AMD EPYC)."]}